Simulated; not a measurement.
{"formula": "Li2Ce2Ge3", "space_group": "Cmcm", "property": "magnetic ground state among collinear orders", "method": {"name": "r²SCAN", "program": "dft", "known_error": "On compounds of Ce, Yb and the actinides in our tests, it told rightly whether a magnet has a net moment or is an antiferromagnet in 29 of 41, and gave moments to 30 of 43 that have no magnetic order."}, "notes": ["The moments are spins alone, and a site's is that within a sphere whose radius is about 0.4 of its atom's shortest bond.", "A label such as Ce1 counts that element's sites, in the structure's order.", "r²SCAN leaves the 4f electron of trivalent Ce at the Fermi level, which can make an insulator a metal. A partly filled 4f shell has several states in r²SCAN, and a calculation can end in one that is up to 0.1 eV per atom above the lowest.", "r²SCAN can give a metal moments that are too large, or that the real one lacks, and can choose the wrong order.", "The moment on Ce is the spin alone, without the orbital moment, which opposes the spin and is usually larger."], "caution": "Some of these results are doubtful; see the notes after them.", "values": {"magnetic_order": "antiferromagnetic", "kind_of_order_is_decided_in_this_method": false, "net_moment_μB_per_formula_unit": 0.0, "site_moments_μB": {"Ce1": [0.99, -0.99], "Ce2": [0.98, -0.98]}, "list_of_orders": [{"order": "the ground state's order (spins opposed in none of the Ce1–Ce2 pairs at 3.95 Å, half of the Ce2–Ce2 pairs at 4.00 Å, half of the Ce1–Ce2 pairs at 4.00 Å and all of the Ce1–Ce1 pairs at 4.46 Å)", "energy_meV_per_magnetic_atom": -66}, {"order": "spins opposed in all of the Ce1–Ce2 pairs at 3.95 Å, half of the Ce2–Ce2 pairs at 4.00 Å, half of the Ce1–Ce2 pairs at 4.00 Å and all of the Ce1–Ce1 pairs at 4.46 Å", "energy_meV_per_magnetic_atom": -66}, {"order": "spins opposed in none of the Ce1–Ce2 pairs at 3.95 Å, all of the Ce2–Ce2 pairs at 4.00 Å, all of the Ce1–Ce2 pairs at 4.00 Å and none of the Ce1–Ce1 pairs at 4.46 Å", "energy_meV_per_magnetic_atom": -49}, {"order": "parallel spins", "energy_meV_per_magnetic_atom": 0}]}, "structure": {"cell": {"a": 4.498, "b": 18.804, "c": 6.949}, "sites": [["Li", "8f", 0, 0.1903, 0.0614], ["Ce", "4c", 0, 0.3413, 0.25], ["Ce", "4c", 0, 0.5521, 0.25], ["Ge", "4c", 0, 0.7202, 0.25], ["Ge", "8f", 0, 0.0612, 0.5689]], "relaxed_in": "r²SCAN", "starting_structure": "a measured one from the Crystallography Open Database"}, "ground_state": {"method": "r²SCAN", "program": "dft", "energy_above_hull_meV_per_atom": 0}, "notes_on_the_results": {"notes": ["By their coarse meshes of k-points, the list's energies can be several meV off.", "The magnetic order is undecided, since the states that were compared may fill their orbitals differently. The values are for the one that ends lowest. Spins are parallel out to 3.96 Å, and opposed in half of the Ce2–Ce2 pairs at 3.99 Å and in half of the Ce1–Ce2 pairs at 4.01 Å.", "This is the lowest state found from 21 collinear starts. The list's distances and energies, per Ce, are from rougher runs with fewer k-points, on the structure relaxed from parallel spins. With the two compared states relaxed and with the full k-points, this state lies 70 meV per Ce below parallel spins. The list leaves out further states, from −47 up.", "In our runs on such 4f spins, the parallel order and the best opposed one mostly lie within a few meV, so a difference this large probably comes from another filling of the 4f orbitals. So the order is in doubt.", "In its magnetic order, a distortion shifts atoms by up to 0.02 Å, which is averaged out in the structure that is given."]}}